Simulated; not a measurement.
{"formula": "V2S3", "space_group": "P-1", "property": "orbital make-up of the electronic states", "method": {"name": "r²SCAN, with Löwdin's projections of the states", "program": "our DFT code", "known_error": "In our tests on 61 crystals, our DFT code and VASP agreed within 0.05 eV on a centre and 1 point on a share nine times in ten, but another choice of orbitals often changes a share by 10 to 60% of itself, and typically moves a centre by 0.1 eV, or by 0.3 for an early metal's d and 0.7 for a metal's p."}, "notes": ["Our DFT code projects the states on free atoms' orbitals, made orthogonal by Löwdin's method, and our own script averages over energy, so counts and shares are approximate.", "A shell's centre is the mean energy of the middle 80% of its filled states, over all its element's atoms, and its marks are the means around their 10% and 90% points. Its count includes its share of the bonds, so a formally empty shell has one too.", "Energies are from the Fermi level, and states are counted down to −17 eV. A shell may have gaps between its marks, so its centre is a mean and needn't be a level. Weight in a distant band can pull a mark far out, and the centre too.", "Densities of states are of both spins, and are converged to about 5%, except beside narrow peaks and in dips. Those at the Fermi level are averaged over about 0.1 eV, so beside a steep edge they take in its tail.", "The rest of the states lies in shells that aren't named, such as most elements' outer s, or in no orbital, as between the atoms. Most metals' empty p shells aren't projected on, so their neighbours' counts and shares take in part of that weight.", "The remaining notes are on the crystal's structure and ground state.", "Without a U, r²SCAN can turn an insulating sulfide or selenide with moments into a metal, as r²SCAN did GaV₄S₈ in our tests, though most such metals had no gap in HSE06 either.", "r²SCAN can give a metal moments that are too large, or that the real one lacks, and can choose the wrong order.", "r²SCAN's large moments on V made several metals' volumes over 5% too large in our tests."], "structure": {"cell": {"a": 5.798, "b": 5.912, "c": 6.598, "alpha": 64.79, "beta": 64.59, "gamma": 61.47}, "sites": [["V", "1a", 0, 0, 0], ["V", "1h", 0.5, 0.5, 0.5], ["V", "2i", 0.1763, 0.1893, 0.4833], ["S", "2i", 0.0875, 0.4107, 0.7523], ["S", "2i", 0.2372, 0.9107, 0.2653], ["S", "2i", 0.4064, 0.7589, 0.7469]], "relaxed_in": "r²SCAN", "starting_structure": "a calculated one from the Alexandria database"}, "values": {"filled_shells": {"V 3d": {"electrons_per_atom": 3.7, "centre_eV": -2.35, "lower_mark_eV": -6.1, "upper_mark_eV": -0.5}, "S 3p": {"electrons_per_atom": 4.6, "centre_eV": -3.81, "lower_mark_eV": -5.7, "upper_mark_eV": -1.8}}, "states_at_the_fermi_level_per_eV_per_atom": 0.21, "mean_states_per_eV_per_atom_in_ranges_from_the_fermi_level": {"−1.5 to 0 eV": 0.57, "−0.3 to 0 eV": 0.22, "0 to 0.3 eV": 0.5, "0 to 1.5 eV": 0.5}, "shares_at_the_fermi_level_percent": {"V 3d": 68, "S 3p": 29, "the rest": 3}, "states_at_the_fermi_level_per_eV_per_atom_of_its_element": {"V 3d": 0.35, "S 3p": 0.099}}, "ground_state": {"method": "r²SCAN", "program": "our DFT code", "energy_above_hull_meV_per_atom": 19, "magnetic_order": "antiferromagnetic"}, "notes_on_the_results": {"notes": ["Within 1.5 eV of the Fermi level the density of states, per eV and atom and averaged over about 0.1 eV, is highest (1.07) at −0.80 eV. It stays above half of that from −1.13 to −0.33 eV. Within 1.5 eV of the Fermi level it is lowest (0.16) at −1.35 eV.", "The remaining notes are on the crystal's structure and ground state.", "The crystal's relaxation began in space group P1 with 10 atoms in the primitive cell, and ended within 0.03 Å of the higher symmetry of space group P-1."]}, "run_times": {"this_property": ["Our DFT code, r²SCAN single point with density of states (20 atoms, 144 k-points, 880-point k-mesh for the density of states, spin-polarised): 5.7 min on 16 vCPUs (AMD EPYC)."]}}